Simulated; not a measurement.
{"series": "On surfaces of ZrF₄, a metal atom takes 3 CH₃ in exchange for the surface's halide", "what_changes": "the face or the site", "about": "These values are gathered from the members' own records, and the series may have further members that aren't given here. A pair of members is compared in the methods that have both. The methods disagree on it if two put it in opposite orders, each by more than any stated margin, and it's otherwise too close to tell if one is within that margin. Signs are counted likewise. A percentage is null where the mean size is within the margin. Agreement between methods doesn't show that they're right.", "quantities": [{"quantity": "the energy to take up the last ligand from its acid, in eV", "methods_and_checks": ["A model of a step in thermal atomic layer etching. Materials and reagents are varied systematically, so this pair needn't be a known or workable etch. Each value is the energy of its equation's right side less the left, so a large positive one is a very unfavourable step. What isn't in square brackets is a gas. Each gas is the one written molecule, though some would condense or form dimers, as those of Al and Ga do strongly. Plane-wave PAW DFT, with no zero-point terms. Learned potentials proposed the structures, r²SCAN+rVV10 converged them, and any other method is a single point on those. RPBE has no dispersion term, so can put a state that dispersion binds, as it does a large adsorbed molecule, far too high. This sort missed our check against the temperatures at which chlorosilanes and TiCl₄ begin to etch fluoride powders, which tests only an order. Over 17 cases, the energy of an atom's whole removal from one flat face in r²SCAN+rVV10 put 28 of 38 like pairs (74%) in the measured order, where the mark was 75% and chance gives 50%. Those cases rest on seven slabs, and no other ligand or sort of surface was tested. With two or more ligands on the atom, one search alone can miss a far lower form. "], "members": [{"member": "amorphous ZrF₄", "note": "[Zr with 2 CH₃] + CH₄ → [Zr with 3 CH₃] + HF. With 2 CH₃, a form with a ligand on a neighbouring atom may lie lower. With 3 CH₃, a form with a ligand on a neighbouring atom may lie lower. Its own record lists a doubt.", "r²SCAN+rVV10": 2.98, "HSE06-D3(BJ)": 2.82, "rev-vdW-DF2": 2.92, "RPBE": 3.18, "ωB97M-V": 2.98}, {"member": "β-ZrF₄(-111)", "note": "[Zr with 2 CH₃] + CH₄ → [Zr with 3 CH₃] + HF. With 2 CH₃, a form with a ligand on a neighbouring atom may lie lower. With 3 CH₃, a form with a ligand on a neighbouring atom may lie lower. With 3 CH₃, a ligand is mainly bonded to a neighbouring Zr atom.", "r²SCAN+rVV10": 2.73, "HSE06-D3(BJ)": 2.64, "rev-vdW-DF2": 2.68, "RPBE": 2.87, "ωB97M-V": 2.69}, {"member": "β-ZrF₄(100)", "note": "[Zr with 2 CH₃] + CH₄ → [Zr with 3 CH₃] + HF. With 2 CH₃, a form with a ligand on a neighbouring atom may lie lower. With 3 CH₃, a form with a ligand on a neighbouring atom may lie lower. With 3 CH₃, a ligand is mainly bonded to a neighbouring Zr atom.", "r²SCAN+rVV10": 3.13, "HSE06-D3(BJ)": 2.96, "rev-vdW-DF2": 3.04, "RPBE": 3.21, "ωB97M-V": 3.06}, {"member": "β-ZrF₄(100) with one added ZrF₄ unit", "note": "[Zr with 2 CH₃] + CH₄ → [Zr with 3 CH₃] + HF. It starts from a rebuilt surface, 0.06 eV below the prepared one in r²SCAN+rVV10, in which the Zr atom has 6 F as neighbours. HSE06-D3(BJ), rev-vdW-DF2 and above all RPBE put the prepared surface below the rebuilt one, which shifts their values wherever only one side is rebuilt. With 2 CH₃, a form with a ligand on a neighbouring atom may lie lower. With 3 CH₃, a form with a ligand on a neighbouring atom may lie lower.", "r²SCAN+rVV10": 2.9, "HSE06-D3(BJ)": 2.38, "rev-vdW-DF2": 2.47, "RPBE": 1.5, "ωB97M-V": 2.88}], "agreement": {"margin": 0.03, "all methods but RPBE": {"on_each_member's_sign": {"agree": 4, "disagree": 0}, "on_each_pair's_order": {"agree": 5, "disagree": 1}}, "all methods": {"on_each_member's_sign": {"agree": 4, "disagree": 0}, "on_each_pair's_order": {"agree": 4, "disagree": 1, "too_close_to_tell": 1}}, "HSE06-D3(BJ) against r²SCAN+rVV10": {"on_each_member's_sign": {"agree": 4, "disagree": 0}, "on_each_pair's_order": {"agree": 5, "disagree": 1}, "mean_difference": -0.235, "mean_absolute_difference_as_percent_of_the_mean_size": 8.0, "mean_absolute_difference_in_changes_between_members_as_percent_of_their_mean_size": 101.6}, "rev-vdW-DF2 against r²SCAN+rVV10": {"on_each_member's_sign": {"agree": 4, "disagree": 0}, "on_each_pair's_order": {"agree": 5, "disagree": 1}, "mean_difference": -0.157, "mean_absolute_difference_as_percent_of_the_mean_size": 5.4, "mean_absolute_difference_in_changes_between_members_as_percent_of_their_mean_size": 91.4}, "ωB97M-V against r²SCAN+rVV10": {"on_each_member's_sign": {"agree": 4, "disagree": 0}, "on_each_pair's_order": {"agree": 6, "disagree": 0}, "mean_difference": -0.0325, "mean_absolute_difference_as_percent_of_the_mean_size": 1.1, "mean_absolute_difference_in_changes_between_members_as_percent_of_their_mean_size": 18.0}, "RPBE against r²SCAN+rVV10": {"on_each_member's_sign": {"agree": 4, "disagree": 0}, "on_each_pair's_order": {"agree": 4, "disagree": 1, "too_close_to_tell": 1}, "mean_difference": -0.245, "mean_absolute_difference_as_percent_of_the_mean_size": 15.5, "mean_absolute_difference_in_changes_between_members_as_percent_of_their_mean_size": 379.7}}}, {"quantity": "the energy for the atom to leave with its ligands, in eV", "methods_and_checks": ["A model of a step in thermal atomic layer etching. Materials and reagents are varied systematically, so this pair needn't be a known or workable etch. Each value is the energy of its equation's right side less the left, so a large positive one is a very unfavourable step. What isn't in square brackets is a gas. Each gas is the one written molecule, though some would condense or form dimers, as those of Al and Ga do strongly. Plane-wave PAW DFT, with no zero-point terms. Learned potentials proposed the structures, r²SCAN+rVV10 converged them, and any other method is a single point on those. RPBE has no dispersion term, so can put a state that dispersion binds, as it does a large adsorbed molecule, far too high. This sort missed our check against the temperatures at which chlorosilanes and TiCl₄ begin to etch fluoride powders, which tests only an order. Over 17 cases, the energy of an atom's whole removal from one flat face in r²SCAN+rVV10 put 28 of 38 like pairs (74%) in the measured order, where the mark was 75% and chance gives 50%. Those cases rest on seven slabs, and no other ligand or sort of surface was tested. With two or more ligands on the atom, one search alone can miss a far lower form. "], "members": [{"member": "amorphous ZrF₄", "note": "[Zr with 3 CH₃] → [vacancy] + ZrF(CH₃)₃. With 3 CH₃, a form with a ligand on a neighbouring atom may lie lower. Its own record lists a doubt.", "r²SCAN+rVV10": 2.43, "HSE06-D3(BJ)": 2.38, "rev-vdW-DF2": 1.95, "ωB97M-V": 2.38}, {"member": "β-ZrF₄(-111)", "note": "[Zr with 3 CH₃] → [vacancy] + ZrF(CH₃)₃. With 3 CH₃, a form with a ligand on a neighbouring atom may lie lower. With 3 CH₃, a ligand is mainly bonded to a neighbouring Zr atom.", "r²SCAN+rVV10": 2.0, "HSE06-D3(BJ)": 1.81, "rev-vdW-DF2": 1.34, "RPBE": -0.49, "ωB97M-V": 1.96}, {"member": "β-ZrF₄(100)", "note": "[Zr with 3 CH₃] → [vacancy] + ZrF(CH₃)₃. With 3 CH₃, a form with a ligand on a neighbouring atom may lie lower. With 3 CH₃, a ligand is mainly bonded to a neighbouring Zr atom.", "r²SCAN+rVV10": 2.72, "HSE06-D3(BJ)": 2.46, "rev-vdW-DF2": 1.88, "RPBE": -0.48, "ωB97M-V": 2.82}, {"member": "β-ZrF₄(100) with one added ZrF₄ unit", "note": "[Zr with 3 CH₃] → [vacancy] + ZrF(CH₃)₃. It starts from a rebuilt surface, 0.06 eV below the prepared one in r²SCAN+rVV10, in which the Zr atom has 6 F as neighbours. HSE06-D3(BJ), rev-vdW-DF2 and above all RPBE put the prepared surface below the rebuilt one, which shifts their values wherever only one side is rebuilt. With 3 CH₃, a form with a ligand on a neighbouring atom may lie lower.", "r²SCAN+rVV10": 1.74, "HSE06-D3(BJ)": 1.63, "rev-vdW-DF2": 1.29, "RPBE": 0.16, "ωB97M-V": 1.72}]}, {"quantity": "the energy of the whole removal from this site, in eV", "methods_and_checks": ["A model of a step in thermal atomic layer etching. Materials and reagents are varied systematically, so this pair needn't be a known or workable etch. Each value is the energy of its equation's right side less the left, so a large positive one is a very unfavourable step. What isn't in square brackets is a gas. Each gas is the one written molecule, though some would condense or form dimers, as those of Al and Ga do strongly. Plane-wave PAW DFT, with no zero-point terms. Learned potentials proposed the structures, r²SCAN+rVV10 converged them, and any other method is a single point on those. RPBE has no dispersion term, so can put a state that dispersion binds, as it does a large adsorbed molecule, far too high. This sort missed our check against the temperatures at which chlorosilanes and TiCl₄ begin to etch fluoride powders, which tests only an order. Over 17 cases, the energy of an atom's whole removal from one flat face in r²SCAN+rVV10 put 28 of 38 like pairs (74%) in the measured order, where the mark was 75% and chance gives 50%. Those cases rest on seven slabs, and no other ligand or sort of surface was tested. With two or more ligands on the atom, one search alone can miss a far lower form. "], "members": [{"member": "amorphous ZrF₄", "note": "[surface] + 3 CH₄ → [vacancy] + ZrF(CH₃)₃ + 3 HF. Its own record lists a doubt.", "r²SCAN+rVV10": 10.41, "HSE06-D3(BJ)": 9.8, "rev-vdW-DF2": 9.68, "RPBE": 8.59, "ωB97M-V": 10.26}, {"member": "β-ZrF₄(-111)", "note": "[surface] + 3 CH₄ → [vacancy] + ZrF(CH₃)₃ + 3 HF.", "r²SCAN+rVV10": 10.18, "HSE06-D3(BJ)": 9.48, "rev-vdW-DF2": 9.31, "RPBE": 7.77, "ωB97M-V": 10.03}, {"member": "β-ZrF₄(100)", "note": "[surface] + 3 CH₄ → [vacancy] + ZrF(CH₃)₃ + 3 HF.", "r²SCAN+rVV10": 10.89, "HSE06-D3(BJ)": 10.16, "rev-vdW-DF2": 9.86, "RPBE": 7.9, "ωB97M-V": 10.77}, {"member": "β-ZrF₄(100) with one added ZrF₄ unit", "note": "[surface] + 3 CH₄ → [vacancy] + ZrF(CH₃)₃ + 3 HF. It starts from a rebuilt surface, 0.06 eV below the prepared one in r²SCAN+rVV10, in which the Zr atom has 6 F as neighbours. HSE06-D3(BJ), rev-vdW-DF2 and above all RPBE put the prepared surface below the rebuilt one, which shifts their values wherever only one side is rebuilt.", "r²SCAN+rVV10": 9.53, "HSE06-D3(BJ)": 8.6, "rev-vdW-DF2": 8.5, "ωB97M-V": 9.4}]}, {"quantity": "the energy to take up the last ligand from another reagent, in eV", "methods_and_checks": ["A model of a step in thermal atomic layer etching. Materials and reagents are varied systematically, so this pair needn't be a known or workable etch. Each value is the energy of its equation's right side less the left, so a large positive one is a very unfavourable step. What isn't in square brackets is a gas. Each gas is the one written molecule, though some would condense or form dimers, as those of Al and Ga do strongly. Plane-wave PAW DFT, with no zero-point terms. Learned potentials proposed the structures, r²SCAN+rVV10 converged them, and any other method is a single point on those. RPBE has no dispersion term, so can put a state that dispersion binds, as it does a large adsorbed molecule, far too high. This sort missed our check against the temperatures at which chlorosilanes and TiCl₄ begin to etch fluoride powders, which tests only an order. Over 17 cases, the energy of an atom's whole removal from one flat face in r²SCAN+rVV10 put 28 of 38 like pairs (74%) in the measured order, where the mark was 75% and chance gives 50%. Those cases rest on seven slabs, and no other ligand or sort of surface was tested. With two or more ligands on the atom, one search alone can miss a far lower form. "], "members": [{"member": "amorphous ZrF₄", "note": "[Zr with 2 CH₃] + Al(CH₃)₃ → [Zr with 3 CH₃] + AlF(CH₃)₂. With 2 CH₃, a form with a ligand on a neighbouring atom may lie lower. With 3 CH₃, a form with a ligand on a neighbouring atom may lie lower. Its own record lists a doubt.", "r²SCAN+rVV10": 0.81, "HSE06-D3(BJ)": 0.79, "rev-vdW-DF2": 0.82, "RPBE": 1.12, "ωB97M-V": 0.87}, {"member": "β-ZrF₄(-111)", "note": "[Zr with 2 CH₃] + Al(CH₃)₃ → [Zr with 3 CH₃] + AlF(CH₃)₂. With 2 CH₃, a form with a ligand on a neighbouring atom may lie lower. With 3 CH₃, a form with a ligand on a neighbouring atom may lie lower. With 3 CH₃, a ligand is mainly bonded to a neighbouring Zr atom.", "r²SCAN+rVV10": 0.56, "HSE06-D3(BJ)": 0.6, "rev-vdW-DF2": 0.57, "RPBE": 0.81, "ωB97M-V": 0.57}, {"member": "β-ZrF₄(100)", "note": "[Zr with 2 CH₃] + Al(CH₃)₃ → [Zr with 3 CH₃] + AlF(CH₃)₂. With 2 CH₃, a form with a ligand on a neighbouring atom may lie lower. With 3 CH₃, a form with a ligand on a neighbouring atom may lie lower. With 3 CH₃, a ligand is mainly bonded to a neighbouring Zr atom.", "r²SCAN+rVV10": 0.96, "HSE06-D3(BJ)": 0.93, "rev-vdW-DF2": 0.94, "RPBE": 1.15, "ωB97M-V": 0.95}, {"member": "β-ZrF₄(100) with one added ZrF₄ unit", "note": "[Zr with 2 CH₃] + Al(CH₃)₃ → [Zr with 3 CH₃] + AlF(CH₃)₂. It starts from a rebuilt surface, 0.06 eV below the prepared one in r²SCAN+rVV10, in which the Zr atom has 6 F as neighbours. HSE06-D3(BJ), rev-vdW-DF2 and above all RPBE put the prepared surface below the rebuilt one, which shifts their values wherever only one side is rebuilt. With 2 CH₃, a form with a ligand on a neighbouring atom may lie lower. With 3 CH₃, a form with a ligand on a neighbouring atom may lie lower.", "r²SCAN+rVV10": 0.73, "HSE06-D3(BJ)": 0.34, "rev-vdW-DF2": 0.37, "RPBE": -0.56, "ωB97M-V": 0.76}], "agreement": {"margin": 0.03, "all methods but RPBE": {"on_each_member's_sign": {"agree": 4, "disagree": 0}, "on_each_pair's_order": {"agree": 5, "disagree": 1}}, "all methods": {"on_each_member's_sign": {"agree": 3, "disagree": 1}, "on_each_pair's_order": {"agree": 4, "disagree": 1, "too_close_to_tell": 1}}, "HSE06-D3(BJ) against r²SCAN+rVV10": {"on_each_member's_sign": {"agree": 4, "disagree": 0}, "on_each_pair's_order": {"agree": 5, "disagree": 1}, "mean_difference": -0.1, "mean_absolute_difference_as_percent_of_the_mean_size": 15.7, "mean_absolute_difference_in_changes_between_members_as_percent_of_their_mean_size": 101.6}, "rev-vdW-DF2 against r²SCAN+rVV10": {"on_each_member's_sign": {"agree": 4, "disagree": 0}, "on_each_pair's_order": {"agree": 5, "disagree": 1}, "mean_difference": -0.09, "mean_absolute_difference_as_percent_of_the_mean_size": 13.1, "mean_absolute_difference_in_changes_between_members_as_percent_of_their_mean_size": 89.1}, "ωB97M-V against r²SCAN+rVV10": {"on_each_member's_sign": {"agree": 4, "disagree": 0}, "on_each_pair's_order": {"agree": 6, "disagree": 0}, "mean_difference": 0.0225, "mean_absolute_difference_as_percent_of_the_mean_size": 3.6, "mean_absolute_difference_in_changes_between_members_as_percent_of_their_mean_size": 18.0}, "RPBE against r²SCAN+rVV10": {"on_each_member's_sign": {"agree": 3, "disagree": 1}, "on_each_pair's_order": {"agree": 4, "disagree": 1, "too_close_to_tell": 1}, "mean_difference": -0.135, "mean_absolute_difference_as_percent_of_the_mean_size": 66.7, "mean_absolute_difference_in_changes_between_members_as_percent_of_their_mean_size": 379.7}}}, {"quantity": "the energy of the whole removal from this site by that reagent, in eV", "methods_and_checks": ["A model of a step in thermal atomic layer etching. Materials and reagents are varied systematically, so this pair needn't be a known or workable etch. Each value is the energy of its equation's right side less the left, so a large positive one is a very unfavourable step. What isn't in square brackets is a gas. Each gas is the one written molecule, though some would condense or form dimers, as those of Al and Ga do strongly. Plane-wave PAW DFT, with no zero-point terms. Learned potentials proposed the structures, r²SCAN+rVV10 converged them, and any other method is a single point on those. RPBE has no dispersion term, so can put a state that dispersion binds, as it does a large adsorbed molecule, far too high. This sort missed our check against the temperatures at which chlorosilanes and TiCl₄ begin to etch fluoride powders, which tests only an order. Over 17 cases, the energy of an atom's whole removal from one flat face in r²SCAN+rVV10 put 28 of 38 like pairs (74%) in the measured order, where the mark was 75% and chance gives 50%. Those cases rest on seven slabs, and no other ligand or sort of surface was tested. With two or more ligands on the atom, one search alone can miss a far lower form. "], "members": [{"member": "amorphous ZrF₄", "note": "[surface] + 3 Al(CH₃)₃ → [vacancy] + ZrF(CH₃)₃ + 3 AlF(CH₃)₂. Its own record lists a doubt.", "r²SCAN+rVV10": 3.9, "HSE06-D3(BJ)": 3.68, "rev-vdW-DF2": 3.37, "ωB97M-V": 3.91}, {"member": "β-ZrF₄(-111)", "note": "[surface] + 3 Al(CH₃)₃ → [vacancy] + ZrF(CH₃)₃ + 3 AlF(CH₃)₂.", "r²SCAN+rVV10": 3.67, "HSE06-D3(BJ)": 3.37, "rev-vdW-DF2": 3.01, "RPBE": 1.59, "ωB97M-V": 3.68}, {"member": "β-ZrF₄(100)", "note": "[surface] + 3 Al(CH₃)₃ → [vacancy] + ZrF(CH₃)₃ + 3 AlF(CH₃)₂.", "r²SCAN+rVV10": 4.37, "HSE06-D3(BJ)": 4.05, "rev-vdW-DF2": 3.55, "RPBE": 1.72, "ωB97M-V": 4.43}, {"member": "β-ZrF₄(100) with one added ZrF₄ unit", "note": "[surface] + 3 Al(CH₃)₃ → [vacancy] + ZrF(CH₃)₃ + 3 AlF(CH₃)₂. It starts from a rebuilt surface, 0.06 eV below the prepared one in r²SCAN+rVV10, in which the Zr atom has 6 F as neighbours. HSE06-D3(BJ), rev-vdW-DF2 and above all RPBE put the prepared surface below the rebuilt one, which shifts their values wherever only one side is rebuilt.", "r²SCAN+rVV10": 3.02, "HSE06-D3(BJ)": 2.49, "rev-vdW-DF2": 2.19, "RPBE": 0.2, "ωB97M-V": 3.05}]}]}